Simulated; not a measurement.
{"formula": "YPuO2Te", "space_group": "I4mm", "property": "refractive index and optical absorption", "method": {"name": "r²SCAN by independent particles, moved to HSE06's gap, without excitons, local fields, phonons or spin–orbit coupling", "program": "dft", "known_error": "We have no test on magnets, and in our tests on 54 other crystals with direct gaps over 1.2 eV, it missed the refractive index measured below the gap by 3% on average."}, "notes": ["Spin–orbit coupling, which is left out, splits a partly filled f shell, and may change the gap and this spectrum markedly.", "The onsets share the error of HSE06's gap. We have no test on such magnets, and in our tests on four magnetic dioxides of actinides HSE06 missed the measured gap by 0.3 eV on average.", "The remaining notes are on the crystal's structure and ground state.", "A partly filled 5f shell has several states in r²SCAN, and a calculation can end in one that is up to 0.1 eV per atom above the lowest, with another gap and another ranking of the magnetic orders.", "r²SCAN puts the filled 5f levels of plutonium too high and the empty ones too low, so the real gap may be much wider than r²SCAN's, as it was by 1.5 to 2 eV in our tests of three dioxides.", "r²SCAN can choose the wrong magnetic order, or give one to a crystal that really has none."], "caution": "Some of these results are doubtful; see the notes after them.", "structure": {"cell": {"a": 3.964, "c": 12.64}, "sites": [["Y", "2a", 0, 0, 0], ["Pu", "2a", 0, 0, 0.3191], ["O", "4b", 0, 0.5, 0.4152], ["Te", "2a", 0, 0, 0.6598]], "relaxed_in": "r²SCAN", "starting_structure": "a calculated one from the Alexandria database"}, "values": {"refractive_index_at_long_wavelengths": 2.5, "electronic_permittivity": 6.27, "refractive_index_at_589_nm": 2.78, "refractive_index_at_589_nm_by_polarisation": {"across c": 2.9, "along c": 2.52}, "birefringence_at_long_wavelengths": 0.236, "birefringence_at_589_nm": 0.418, "abbe_number": null, "onset_of_direct_absorption_at_1_per_μm_eV": 2.31, "onset_above_band_gap_eV": 0.4, "onset_of_direct_absorption_at_10_per_μm_eV": 2.52, "direct_absorption_at_589_nm_per_μm": 0, "efficiency_of_an_ideal_solar_cell_0.5_μm_thick_by_direct_absorption_percent": 12.8}, "ground_state": {"method": "r²SCAN", "program": "dft", "energy_above_hull_meV_per_atom": 4, "magnetic_order": "ferromagnetic", "kind_of_order_is_decided_in_this_method": false}, "notes_on_the_results": {"notes": ["Every transition is moved up by 1.96 eV, which makes the least direct gap 2.31 eV, as in HSE06. The band gap in HSE06 is 1.91 eV, and without phonons nothing is absorbed between the two.", "The transition across r²SCAN's least direct gap, at Γ, is weak: its Kane energy 2|p|²/m is 0.03 eV, as a mean over polarisations (0.04 across c and 0.00 along c). The first transition at that point whose mean Kane energy is 1 eV or more lies 1.79 eV higher.", "Up to 9 eV, the mean ε₂, smoothed by 0.1 eV, has peaks of 3.5 at 2.8 eV, 2.4 at 3.8 eV, 8.8 at 7.0 eV and 8.0 at 8.0 eV.", "The mean index rises by 0.2869 from 656 to 486 nm, for an Abbe number of 6.2, which doesn't count, since the crystal absorbs at or near those wavelengths.", "Sunlight (AM1.5G) offers 16.7 mA/cm² above the band gap of 1.91 eV, of which a film 500 nm thick on a mirror, with no reflection at its front, absorbs 8.8 by direct transitions. With only the radiative loss of a perfect absorber with that gap, a film's efficiency would be 12.8%. With so indirect a gap a real film also absorbs with a phonon's help, as silicon does, and could be far more efficient. That is as uncertain as the absorption near the edge.", "The shift exceeds the gap that it corrects, so the strength of the absorption near the edge is uncertain. Where that absorption is strong, the index is uncertain too, even at long wavelengths. In a magnet one shift for all transitions is crude, and those within an ion's own shell, which colour many such crystals, are missing. Its magnetic order, with its orbitals, has less symmetry than the given structure, and so adds to any difference between polarisations. Domains, or warmth, would average that part out. With Pu, spin–orbit coupling could lower the edge by anything from almost nothing to about 1.2 eV, and no value from this spectrum is corrected for that. If p, d or f levels of Pu and Te form a band edge, spin–orbit coupling mixes them, which can brighten a weak or forbidden transition, though not one that parity forbids. r²SCAN misplaces the f levels of Pu, so the transitions from or to them are unreliable.", "The order of its spins splits polarisations that the given structure makes alike, so the spread of the onsets is unsure, and the birefringence may owe something to that order.", "The remaining notes are on the crystal's structure and ground state.", "The ground state's moments on plutonium are the spins alone, without the orbital moments that spin–orbit coupling brings. The real moments on plutonium, and their order, may be quite different, or they may vanish.", "A distortion to a lower symmetry strains the crystal by up to 0.5% and shifts atoms by up to 0.06 Å, which is averaged out in the structure that is given."]}, "run_times": {"this_property": ["HSE06 single point with band energies, 2 runs (5 atoms, 64 k-points, bands at 8 k-points, spin-polarised): 3.0 to 3.4 min each on 16 vCPUs (Intel Xeon).", "PBEsol+U single point, 2 runs (5 atoms, 36 k-points, spin-polarised): 12 to 52 s each on 4 vCPUs (Intel Xeon).", "PBEsol+U search for the lowest filling of the orbitals (5 atoms, 36 k-points, spin-polarised, light settings): 69 s on 4 vCPUs (Intel Xeon).", "r²SCAN single point with independent-particle optics, 2 runs (5 atoms, 392 k-points, spin-polarised): 4.3 min (1 k-point for the optics, 24 empty bands) and 20 min (37 empty bands, k·p interpolation between the k-points) on 4 vCPUs (Intel Xeon).", "Together these used 3.5 vCPU-hours."]}}